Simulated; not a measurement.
{"formula": "CrRu5Si4", "space_group": "P4/mmm", "property": "plasma frequency and Fermi velocity", "method": {"name": "r²SCAN", "program": "The DFT code and BoltzTraP2 26.3.1", "known_error": "In our tests on 28 metals, its plasma frequencies missed the measured ones by 13% in the median and were mostly too high, most of all in the magnets Fe and FeSn, at 1.7 and 2.6 times the measured."}, "notes": ["BoltzTraP2 interpolated the bands from 1380 irreducible k-points. The sums over the Fermi surface are at 300 K, without spin–orbit coupling. The plasma frequency is Drude's, unscreened. All electrons are taken to have one mean free path λ, which isn't calculated. Correlations that make electrons heavier are left out.", "These are the figures of the magnetic order that is given, and can change much with that order.", "The remaining notes are on the crystal's structure and ground state.", "r²SCAN puts the magnetic metals Cr, Fe and Co too low in energy beside many of their compounds, so one that has been made can seem unstable, most of all where that element is among its competing phases.", "r²SCAN can give a metal moments that are too large, or that the real one lacks, and can choose the wrong order."], "structure": {"cell": {"a": 2.905, "c": 14.9}, "sites": [["Cr", "1a", 0, 0, 0], ["Ru", "1d", 0.5, 0.5, 0.5], ["Ru", "2h", 0.5, 0.5, 0.1131], ["Ru", "2h", 0.5, 0.5, 0.3056], ["Si", "2g", 0, 0, 0.2025], ["Si", "2g", 0, 0, 0.4013]], "relaxed_in": "r²SCAN", "starting_structure": "a calculated one from the Alexandria database"}, "values": {"plasma_frequency_eV": 4.31, "rms_fermi_velocity_1e5_m_per_s": 5.58, "resistivity_times_mean_free_path_1e-16_ohm_m2": 17.1, "lowest_plasma_frequency_eV": 2.84, "highest_plasma_frequency_eV": 4.88, "resistivity_times_mean_free_path_along_best_axis_1e-16_ohm_m2": 13.5, "resistivity_times_mean_free_path_along_worst_axis_1e-16_ohm_m2": 36.8}, "ground_state": {"method": "r²SCAN", "program": "dft", "energy_above_hull_meV_per_atom": 58, "magnetic_order": "antiferromagnetic"}, "notes_on_the_results": {"notes": ["The plasma frequency is 4.88 eV in the ab plane and 2.84 along c, with a root mean square of 4.31. On their own k-mesh, these sums have 0.29 states per eV and atom at the Fermi level.", "The resistivity times λ is 13.5 × 10⁻¹⁶ Ω m² in the ab plane and 36.8 along c, with a harmonic mean of 17.1."]}, "run_times": {"this_property": ["r²SCAN single point with band energies, 13 runs (20 atoms, 576 k-points, spin-polarised): from 28 s (bands at 40 k-points) to 1.9 min (bands at 320 k-points) on 16 vCPUs, summing to 15 min.", "BoltzTraP2, band interpolation and Boltzmann transport, 5 runs (20 atoms, 22 bands): from 6 s (40 irreducible k-points) to 28 s (1,380 irreducible k-points) on 4 vCPUs (AMD EPYC), summing to 75 s.", "Together these used 4.0 vCPU-hours."]}}